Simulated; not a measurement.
{"reaction": "[MoO₃Cl]⁻ + H₂O + e⁻ ⇌ [MoO₂Cl(OH)₂]²⁻", "what": "Reduction of Mo(VI) with 1 × chloride, at a net charge of −1, to Mo(V), with no proton", "ligand": {"name": "chloride", "as_a_neutral_molecule": "HCl", "SMILES_without_its_movable_protons,_and_with_its_donors_numbered": "[Cl-:1]"}, "about": "An equilibrium in water at 25 °C and infinite dilution, of the sort that decides what wet etches, cleans and polishes dissolve and keep in solution. A complex here has one central atom, and is given in its lowest form found, with whatever number of bound waters that has. Ions and ligands are crossed to fill series, so many of these species would really precipitate, polymerise or react further, or form too slowly to be seen, and none of that is considered.", "series": ["Reduction of M(VI) with 1 × chloride, at a net charge of −1, to M(V), with no proton", "Reduction of Mo(VI) with 1 × L, at a net charge of −1, to Mo(V), with no proton", "Reduction of Mo(VI) with n × chloride, at a net charge of −1, to Mo(V), with no proton", "Reduction of Mo(VI) with 1 × chloride, at a net charge of q, to Mo(V), with no proton"], "method": {"solvent": "There are two models of the water, both inside a continuum. The fuller one gives each solute 12 explicit outer waters, beyond any that are bound to its centre. The other has no outer waters. The continuum has no hydrogen bonds, and hydrates small or highly charged ions too weakly, so without outer waters a reaction that neutralises charge is often too favourable by many powers of ten.", "structures": "The learned potential OrbMol-v2, with a cheap continuum and corrections from DFT, searched the number of bound waters, the donors, the protons' places, the shape and the conformation. The lowest forms were then relaxed in B3LYP-D4 by PySCF, in C-PCM water with SMD's radii, with def2-SVP on H to F, def2-TZVP on heavier atoms (less the main groups' f functions), and diffuse functions on N, chalcogens and halogens. They were ranked by their free energy in ωB97M-V, the main method, less 8 kJ/mol for each bound water, which is our estimate of its gain from outer waters. The lowest was given outer waters, as were any close second and any likely form with one or two more bound waters, which may last only among outer ones. The lowest of those was then taken, by that method and the potential's vibrations, or by DFT's own where those were in doubt. It's used in every method. The model with no outer waters uses the form from which that cluster was begun, which needn't be its own lowest. Except under its clusters, a species is described below as it is with no outer waters.", "outer_waters": "The learned potential searched about 250 arrangements of the outer waters on that form, and B3LYP-D4 relaxed the whole of the likeliest cluster in which the solute keeps its protons and ligands. Its vibrations are from one-sided differences of DFT's forces, less the potential's estimate of their anharmonic error. A solute X has the chemical potential of X(H₂O)₁₂, less that of (H₂O)₁₂ at a twelfth of the liquid's concentration. One minimum so stands for the liquid's many arrangements. Bound waters may come off as it relaxes, which leaves more than 12 outer ones, and those further ones are subtracted at water's own chemical potential. The solute's conformation isn't searched again among the waters, so it may keep an inner hydrogen bond that they would really open. A free ligand, or an ion with only water's ligands, usually has the mean of two or three independent searches. Any CCSD(T) value with outer waters is ωB97M-V's, plus what CCSD(T) changes in the reaction without them, in which each proton is for this counted as H₃O⁺ less H₂O. There is none if a species has another form among the waters.", "free_energies": "All methods share the terms for nuclear motion: a rigid rotor with B3LYP-D4's unscaled harmonic vibrations, from differences of its forces, with Grimme's free-rotor entropy for modes under about 100 cm⁻¹. Small imaginary wavenumbers, which waters' nearly free turns often give, count as real. The terms include the spin's multiplicity and the symmetry number, which for a complex and its clusters is that of its donors on the nearest ideal polyhedron, halved if it's chiral and its ligand isn't. A linear complex has the whole molecule's, if that is larger. Other forms, conformers and orbital degeneracy aren't counted. Solutes are at 1 mol/L, and water is the pure liquid.", "stand_ins": "So it searched again, with a closed-shell element standing in for the centre, for the forms and outer waters of [MoO₃Cl]⁻, and for the forms and outer waters of [MoO₂Cl(OH)₂]²⁻. DFT relaxed both results with the real element, and the second was taken if it was clearly lower or a new form.", "energies": "Final energies are single points by PySCF, in the def2-TZVPD basis with density fitting, in SMD's continuum of water at 25 °C, with SMD18's radii for Br and I and at least 2 Å for each metal. Elements past Kr have def2's scalar-relativistic core potentials, and there is no other relativity, no spin–orbit coupling and no counterpoise correction. The second continuum is C-PCM, with 1.2 times the van der Waals radii (1.32 Å for H, and at least 2.4 Å for metals) and no surface tensions. The values in a vacuum are on the same structures. There most ions with two or more negative charges don't bind their last electrons, which only the basis holds in. Open shells are unrestricted. Several fillings of the centre's open shell were tried where its levels lie close.", "water": "With outer waters, a water molecule's chemical potential is the step from (H₂O)₁₂ to (H₂O)₁₃, by the means of about 16 searches of each. Without them, it's that of one molecule in the continuum, at 55.34 mol/L.", "protons": "With outer waters, the proton's chemical potential is calculated, as the step from (H₂O)₁₂ to H⁺(H₂O)₁₂. Without them it isn't calculated: its hydration free energy is −1112.5 kJ/mol, which Tissandier and colleagues derived from measurements (as given by Kelly, Cramer and Truhlar, J. Phys. Chem. B 111, 408).", "electrons": "The electron is at the standard hydrogen electrode, with H₂ gas at 1 bar calculated in the same method.", "properties": "Charges, spins and Wiberg's bond orders are of ωB97M-V's orbitals in SMD, in intrinsic atomic orbitals that are built on the free atoms' Hartree–Fock orbitals. The frontier levels are that calculation's too, where the lowest empty one is often a diffuse state, and the dipole is about the centre of mass.", "tests": "Of 464 species that were searched again with twice the starts, 13 came out over 14 kJ/mol lower with outer waters, which is 2.5 powers of ten in a constant, and 13 as much higher. The largest fall was 25 kJ/mol. Of 925 searches of outer waters on ions that had several, 1 ended over 25 kJ/mol above their middle one, or the lower of two. Such a stray is left out, but wouldn't be noticed in a complex with a ligand, which nearly always has only one. In 189 reactions with no outer waters, ωB97M-V/def2-QZVPPD was 2.9 kJ/mol from the main method on average (4.2% of their free energies' mean size). In 189 reactions with no outer waters, ωB97M-V by Psi4 was 0.9 kJ/mol from the main method on average (1.3% of their free energies' mean size).", "runs": "The runs below include those on rival forms, whose warnings needn't apply to the forms that are used."}, "results": [{"model": "with 12 outer waters", "equation": "[MoO₃Cl]⁻ + H₂O + e⁻ ⇌ [MoO₂Cl(OH)₂]²⁻", "known_error": "Against 76 potentials that were measured, or follow from measured constants, ωB97M-V's values with 12 outer waters were 0.20 V off on average (34% of their mean size), with a mean error of +0.12. The other methods' average misses were: PBE0-D3(BJ) 0.19, r²SCAN-D4 0.31, CCSD(T) 0.08 (on 12). Between like-charged cases that differ only in the ion or the ligand, the 104 changes were off by 35% of their measured mean size, and 96% of the 83 of 0.2 V or more had the right sign. Within one oxidation state, the 46 changes were off by 14% of their measured mean size, and 100% of the 35 of 0.2 V or more had the right sign. The check of ωB97M-V, whose marks were 0.3 V, 50% and 85%, was passed. For the 4 with this case's charges, the mean error was +0.44. For the 6 with this ligand, the mean error was +0.02, with a standard deviation of 0.19. Too few have this ion to give an error for those.", "scatter": "Independent searches of one solute's outer waters scatter by about 6 kJ/mol, which here is a standard deviation of about 0.08 in the value.", "standard potential against the hydrogen electrode, in V": {"ωB97M-V": -0.3, "PBE0-D3(BJ)": -0.41, "r²SCAN-D4": -0.59}, "agreement": "The 3 methods agree in sign, and span 0.29, or 97% of ωB97M-V's value. They share the structures and the model of the water, whose errors aren't in that spread."}, {"model": "with no outer waters", "equation": "[MoO₃Cl]⁻ + H₂O + e⁻ ⇌ [MoO₂Cl(OH)₂]²⁻", "known_error": "Against 76 potentials that were measured, or follow from measured constants, ωB97M-V's values with no outer waters were 0.47 V off on average (83% of their mean size), with a mean error of +0.43. The other methods' average misses were: PBE0-D3(BJ) 0.36, r²SCAN-D4 0.27, LC-ωPBE-D3(BJ) 0.44, CCSD(T) 0.29 (on 12). Between like-charged cases that differ only in the ion or the ligand, the 104 changes were off by 29% of their measured mean size, and 99% of the 83 of 0.2 V or more had the right sign. Within one oxidation state, the 46 changes were off by 18% of their measured mean size, and 100% of the 35 of 0.2 V or more had the right sign. The check of ωB97M-V, whose marks were 0.3 V, 50% and 85%, was missed. For the 4 with this case's charges, the mean error was +0.18. For the 6 with this ligand, the mean error was +0.51, with a standard deviation of 0.38. Too few have this ion to give an error for those.", "standard potential against the hydrogen electrode, in V": {"ωB97M-V": -0.7, "PBE0-D3(BJ)": -1.05, "r²SCAN-D4": -1.24, "LC-ωPBE-D3(BJ)": -0.84}, "agreement": "The 4 methods agree in sign, and span 0.54, or 77% of ωB97M-V's value. They share the structures and the model of the water, whose errors aren't in that spread.", "in_another_continuum": {"ωB97M-V in C-PCM": -0.76}}], "free_energy's_parts_kJ_per_mol, with H₂ as the reductant": {"ωB97M-V energy in a vacuum": 1769.5, "ωB97M-V SMD solvation": -591.5, "the protons' cited hydration": -1112.5, "B3LYP-D4 nuclear motion, with spin and symmetry": 2.2, "total with no outer waters": 67.8, "ωB97M-V change to the model with outer waters": -39.3, "total with 12 outer waters": 28.5}, "species": [{"species": "[MoO₃Cl]⁻", "spin": "singlet", "coordination_number": 4, "shape": "tetrahedral", "bonds_to_the_centre": [{"donor": "Cl", "B3LYP-D4_lengths_Å": [2.33], "ωB97M-V_bond_orders": [0.66]}, {"donor": "O", "B3LYP-D4_lengths_Å": [1.728, 1.728, 1.729], "ωB97M-V_bond_orders": [1.54, 1.54, 1.54]}], "ωB97M-V_charges_e": {"Mo": 1.74, "Cl": -0.48, "O, on average": -0.75}, "ωB97M-V_levels_eV": {"highest filled": -10.672, "lowest empty": 0.562}, "ωB97M-V_dipole_D": 2.92, "ωB97M-V_SMD_solvation_energy_kJ_per_mol": -235.4, "B3LYP-D4_zero_point_energy_kJ_per_mol": 25.9, "symmetry_number": 3, "searched": {"relaxations by the learned potential": 528, "constitutions ranked by DFT": 26, "forms that DFT began to relax": 15}, "other_forms": [{"form": "[MoO₂Cl(OH)₂(H₂O)]⁻", "spin": "singlet", "shape": "octahedral", "donors": {"Cl": 1, "O": 2, "H₂O": 1, "OH": 2}, "free_energy_above_it_with_no_outer_waters_kJ_per_mol": {"ωB97M-V": 25.0, "PBE0-D3(BJ)": 34.6, "r²SCAN-D4": 21.4, "LC-ωPBE-D3(BJ)": 29.3}}, {"form": "[MoO₂Cl(OH)₂]⁻", "spin": "singlet", "shape": "trigonal bipyramidal", "donors": {"Cl": 1, "O": 2, "OH": 2}, "free_energy_above_it_with_no_outer_waters_kJ_per_mol": {"ωB97M-V": 17.5, "PBE0-D3(BJ)": 23.0, "r²SCAN-D4": 16.5, "LC-ωPBE-D3(BJ)": 19.0}}], "B3LYP-D4_harmonic_wavenumbers_cm⁻¹": "163 164 260 313 315 386 880 881 962", "B3LYP-D4_atoms_Å": "Mo 0.000 0.000 0.000; Cl -1.505 1.583 0.810; O -0.613 -0.670 -1.470; O 0.199 -1.255 1.172; O 1.523 0.760 -0.301", "forms_compared_with_outer_waters": {"about": "Each is from its own search, and as DFT left it. Their free energies are by ωB97M-V and the learned potential's vibrations, and are unsure by about 10 kJ/mol. ", "forms": [{"form": "[MoO₃Cl]⁻", "spin": "singlet", "shape": "tetrahedral", "donors": {"Cl": 1, "O": 3}, "free_energy_kJ_per_mol": 0}, {"form": "[MoO₂Cl(OH)₂(H₂O)]⁻", "spin": "singlet", "shape": "octahedral", "donors": {"Cl": 1, "O": 2, "H₂O": 1, "OH": 2}, "free_energy_kJ_per_mol": 3}]}, "its_clusters_with_outer_waters": [{"hydrogen_bonds_given_to_the_outer_waters": 0, "hydrogen_bonds_taken_from_them": 6, "ωB97M-V_charge_on_them_e": -0.28, "B3LYP-D4_bonds_to_the_centre_Å": {"Cl": [2.311], "O": [1.728, 1.73, 1.732]}, "ωB97M-V_chemical_potential_less_that_with_no_outer_waters_kJ_per_mol": 21.2}], "the_first_cluster's_B3LYP-D4_atoms_Å": "Mo 0.000 0.000 0.000; Cl 0.082 1.122 2.019; O -1.553 0.219 -0.725; O 0.266 -1.688 0.271; O 1.221 0.614 -1.064; O -0.529 -1.812 -4.240; H 0.253 -2.367 -3.999; H -1.194 -1.954 -3.527; O 3.174 -0.683 -4.158; H 3.543 -0.466 -3.274; H 2.341 -0.164 -4.187; O -3.231 0.077 3.553; H -2.281 0.231 3.665; H -3.312 -0.323 2.653; O -1.878 -3.307 1.092; H -1.075 -2.812 0.819; H -1.683 -3.619 1.988; O -1.368 2.478 -4.105; H -1.257 2.904 -4.967; H -0.631 1.822 -4.053; O 1.841 -3.108 -3.668; H 1.900 -3.259 -2.693; H 2.383 -2.302 -3.834; O -3.518 -1.062 1.060; H -3.004 -0.518 0.435; H -3.005 -1.903 1.103; O 1.996 -3.543 -0.944; H 1.376 -2.920 -0.513; H 2.890 -3.212 -0.688; O 3.864 -0.075 -1.500; H 4.424 0.697 -1.328; H 2.949 0.206 -1.269; O 4.481 -2.484 -0.346; H 4.619 -2.368 0.607; H 4.315 -1.575 -0.695; O -2.408 -2.060 -2.207; H -2.222 -1.257 -1.680; H -3.320 -1.950 -2.515; O 0.650 0.602 -3.849; H 0.168 -0.259 -3.978; H 0.824 0.648 -2.887"}, {"species": "[MoO₂Cl(OH)₂]²⁻", "spin": "doublet", "spins_tried": ["doublet"], "ωB97M-V_⟨S²⟩": 0.753, "coordination_number": 5, "shape": "trigonal bipyramidal", "opposite_each_other": ["Cl and OH"], "bonds_to_the_centre": [{"donor": "Cl", "B3LYP-D4_lengths_Å": [2.611], "ωB97M-V_bond_orders": [0.36]}, {"donor": "O", "B3LYP-D4_lengths_Å": [1.761, 1.763], "ωB97M-V_bond_orders": [1.48, 1.47]}, {"donor": "OH", "B3LYP-D4_lengths_Å": [1.998, 2.015], "ωB97M-V_bond_orders": [0.59, 0.59]}], "ωB97M-V_charges_e": {"Mo": 1.65, "Cl": -0.73, "O, on average": -0.88, "OH, on average": -0.58}, "ωB97M-V_spin_on_the_centre": 0.86, "most_positive_proton": {"on": "O", "ωB97M-V_charge_e": 0.374, "B3LYP-D4_bond_length_Å": 0.971}, "ωB97M-V_levels_eV": {"highest filled": -7.099, "lowest empty": 0.861}, "ωB97M-V_dipole_D": 4.29, "ωB97M-V_SMD_solvation_energy_kJ_per_mol": -857.7, "B3LYP-D4_zero_point_energy_kJ_per_mol": 83.5, "symmetry_number": 1, "searched": {"relaxations by the learned potential": 264, "constitutions ranked by DFT": 13, "forms that DFT began to relax": 14}, "B3LYP-D4_harmonic_wavenumbers_cm⁻¹": "91 136 166 179 199 216 261 276 290 420 491 555 729 772 777 875 3754 3773", "B3LYP-D4_atoms_Å": "Mo 0.000 0.000 0.000; Cl 1.285 -0.628 -2.185; O -1.188 -1.259 -0.334; O -0.201 1.650 -0.579; O 1.721 -0.489 0.891; O -0.653 0.364 1.871; H 2.384 -0.763 0.238; H 0.062 0.231 2.512", "its_clusters_with_outer_waters": [{"hydrogen_bonds_given_to_the_outer_waters": 2, "hydrogen_bonds_taken_from_them": 8, "ωB97M-V_charge_on_them_e": -0.5, "B3LYP-D4_bonds_to_the_centre_Å": {"Cl": [2.571], "O": [1.763, 1.768], "OH": [1.975, 2.037]}, "ωB97M-V_chemical_potential_less_that_with_no_outer_waters_kJ_per_mol": -16.1}], "the_first_cluster's_B3LYP-D4_atoms_Å": "Mo 0.000 0.000 0.000; Cl 0.624 -0.873 -2.336; O -0.913 -1.474 0.320; O -0.686 1.456 -0.732; O 1.922 0.013 0.457; O -0.315 0.755 1.865; H 2.556 -0.307 -0.217; H 0.007 0.162 2.583; O -3.341 -1.226 1.701; H -2.510 -1.352 1.192; H -3.290 -0.291 1.988; O -3.173 2.533 -0.258; H -2.933 3.460 -0.030; H -2.310 2.124 -0.509; O -2.034 4.012 3.202; H -2.438 4.300 4.034; H -2.413 3.116 3.006; O 0.570 3.170 2.520; H 0.269 2.248 2.265; H -0.234 3.577 2.908; O 3.061 0.010 2.908; H 3.022 0.932 3.251; H 2.669 0.055 1.996; O 0.297 3.970 -0.133; H 0.522 3.790 0.809; H -0.025 3.091 -0.444; O 0.664 -0.961 3.886; H 0.466 -1.788 3.391; H 1.579 -0.707 3.618; O 2.828 2.625 3.915; H 1.974 2.884 3.480; H 2.622 2.574 4.860; O -2.818 1.542 2.322; H -1.874 1.234 2.190; H -3.071 1.872 1.427; O 3.677 -0.958 -1.610; H 3.965 -1.859 -1.398; H 2.815 -1.074 -2.063; O -0.023 -3.149 2.286; H -0.801 -3.606 2.639; H -0.371 -2.586 1.549; O -2.183 5.040 0.574; H -1.286 4.758 0.271; H -2.184 4.818 1.530"}], "run_times": ["a search by a learned potential (OrbMol-v2, with a cheap continuum), with single points by B3LYP-D4 in C-PCM water in PySCF, 2 runs (3 to 14 atoms): 18 to 107 s each on 8 vCPUs (AMD EPYC).", "relaxation of the likeliest forms by B3LYP-D4 in C-PCM water, in PySCF, 3 runs (11 atoms): 139 to 435 s each on 8 vCPUs (AMD EPYC, Intel Xeon).", "a search by a learned potential (OrbMol-v2, with a cheap continuum), with single points and forces by B3LYP-D4 in C-PCM water in PySCF, 2 runs (14 atoms): 182 to 388 s each on 8 vCPUs (AMD EPYC).", "relaxation of the likeliest forms by B3LYP-D4 in C-PCM water, in PySCF, 4 runs (3 to 8 atoms): 17 to 138 s each on 4 vCPUs (AMD EPYC).", "a search by a learned potential (OrbMol-v2, with a cheap continuum and a closed-shell stand-in for the centre), with single points and forces by B3LYP-D4 in C-PCM water in PySCF, 3 runs (14 atoms): 89 to 200 s each on 8 vCPUs (AMD EPYC).", "vibrations by B3LYP-D4 in C-PCM water, in PySCF, 6 runs (2 to 11 atoms): 5 to 408 s each on 4 vCPUs (AMD EPYC).", "def2-TZVPD single points in PySCF, in four functionals in SMD water, and in ωB97M-V also in C-PCM and a vacuum, 10 runs (2 to 11 atoms): 5 to 457 s each on 4 vCPUs (AMD EPYC).", "a search for forms with more bound waters by a learned potential (OrbMol-v2, with a cheap continuum), with single points by B3LYP-D4 in C-PCM water in PySCF, 2 runs (11 to 14 atoms): 44 s each on 8 vCPUs (AMD EPYC).", "a search of outer waters by a learned potential (OrbMol-v2, with a cheap continuum), 3 runs (41 to 47 atoms): 334 to 843 s each on 32 vCPUs (AMD EPYC, Intel Xeon).", "relaxation with outer waters by B3LYP-D4 in C-PCM water, in PySCF, 6 runs (41 to 47 atoms): 806 to 1,497 s each on 16 vCPUs (AMD EPYC, Intel Xeon).", "a search of outer waters by a learned potential (OrbMol-v2, with a cheap continuum), with a closed-shell stand-in for the centre, 3 runs (41 to 47 atoms): 624 to 787 s each on 32 vCPUs (AMD EPYC, Intel Xeon).", "def2-TZVPD single points in PySCF, in three functionals in SMD water, 3 runs (41 to 47 atoms): 797 to 1,735 s each on 16 vCPUs (AMD EPYC, Intel Xeon).", "vibrations with outer waters by B3LYP-D4 in C-PCM water, in PySCF, 3 runs (41 to 44 atoms): 1,468 to 1,926 s each on 32 vCPUs (AMD EPYC, Intel Xeon).", "relaxation by B3LYP-D4 in C-PCM water, in PySCF (2 atoms): 17 s on 4 vCPUs (AMD EPYC)."]}